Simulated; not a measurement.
{"material": "amorphous Ge₁₃Se₅₃S₂₆Te₈", "family": "infrared chalcogenide glasses", "design": {"base": "Se", "second": "Ge", "second_percent": 13, "third": "S", "third_percent": 26, "fourth": "Te", "fourth_percent": 8}, "nominal_atomic_percent": {"Ge": 13.0, "S": 26.0, "Se": 53.0, "Te": 8.0}, "method": "One cell of this glass, which learned potentials quenched from the melt and DFT then relaxed. One cell's values scatter about the glass's. The melts were cooled under a load, which was chosen to bring six trial glasses near their measured densities. So fast a quench leaves more disorder than a real glass has, and the composition may really crystallise or unmix. VASP then calculated the cells in r²SCAN+rVV10 at one k-point, without spin. A cell counts as relaxed if no force is over 0.15 eV/Å. A learned potential proposes how the ions follow a strain or a field, and directions in which it slides are pinned. That can leave one cell's modulus a fifth too high. The moduli are Voigt's averages, an upper bound. Neighbours are counted within 0.4 Å of the sum of their covalent radii but not across four-membered rings, and their means are over the atoms. The mean bond length averages each kind of bond's median. The formation energy is from the elements' crystals and molecules, whose runs had their own cutoff and k-meshes, with no correction. The electrons' responses are plain r²SCAN's. The spectrum is of independent electrons on a finer mesh, with the empty bands raised by HSE06's shift. Tauc's line is fitted where α is 100,000 to 400,000 per cm. The index is at 1550 nm, from that spectrum alone. The index leaves out the defects' absorption, below the Tauc gap or under 0.25 eV in r²SCAN. A nearly gapless cell's index can be a fifth from the others'.", "check_against_measurements": {"summary": "Against measurements on chalcogenide films and glasses, this method's mean error, and its root-mean-square error in a change, were: density 3% low and 4% (32 cases, and 1 with no value); Young's modulus 14% low and 20% (32 cases); index 7% high and 11% (18 cases); dielectric constant κ 4% high and 24% (8 cases, and 2 with no value); Tauc gap 22% low and 29% (27 cases). Over amorphous materials of all sorts, they were 1% high and 2% for 50 bond lengths, and 1% high and 13% for 53 coordination numbers. Between like materials the Tauc gap did no better than predicting no change. There were too few cases to judge dielectric constant κ. No formation energy or thermal conductivity was compared.", "properties": {"density": {"bar": "met", "least_change_taken_as_resolved": "10%"}, "Young's modulus": {"bar": "missed, with an error in a change of 20%, against a bar of 13% and 44% for predicting no change", "least_change_taken_as_resolved": "22%"}, "refractive index": {"bar": "missed, with an error in a change of 11%, against a bar of 3.5% and 22% for predicting no change", "least_change_taken_as_resolved": "13%"}, "mean bond length": {"bar": "missed, with an error in a change of 2.7% among films, against a bar of 2% and 22% for predicting no change", "least_change_taken_as_resolved": "4%"}, "mean coordination number": {"bar": "missed, with an error in a change of 13% (15% among films), against a bar of 10% and 69% for predicting no change", "least_change_taken_as_resolved": "17%"}}, "failed": {"Tauc gap, between like materials": "an error in a change of 29%, against a bar of 9% and 24% for predicting no change"}}, "atoms_in_the_cell": {"Ge": 13, "S": 26, "Se": 53, "Te": 8}, "density_g_per_cm3": 3.802, "youngs_modulus_gpa": 10.798, "mean_coordination": 2.28, "mean_bond_length_angstrom": 2.337, "formation_energy_ev_per_atom": -0.03, "static_dielectric_constant": 7.485, "refractive_index": 2.473, "tauc_gap_ev": 1.558, "bulk_modulus_gpa": 9.475, "shear_modulus_gpa": 4.121, "electronic_dielectric_constant": 6.054, "hse06_gap_between_levels_at_gamma_ev": 1.664, "failures": [], "structure_from_the_learned_potential": {"cubic_cell_side_angstrom": 14.502, "positions_angstrom": {"Ge": [[9.006, 7.286, 11.962], [0.286, 8.424, 6.008], [12.857, 10.4, 0.514], [9.895, 5.749, 0.622], [12.667, 13.267, 7.975], [14.003, 10.315, 3.813], [11.099, 11.985, 3.054], [13.938, 4.134, 4.767], [0.888, 6.908, 8.638], [11.084, 13.24, 14.083], [7.232, 3.382, 4.061], [12.955, 2.222, 7.358], [12.444, 4.918, 1.939]], "S": [[8.05, 4.471, 0.83], [14.447, 4.967, 9.209], [9.509, 10.072, 5.307], [0.567, 1.604, 1.412], [3.146, 14.143, 4.688], [12.81, 5.544, 6.11], [9.461, 7.676, 14.118], [5.275, 13.514, 1.268], [11.28, 0.781, 13.135], [1.245, 13.617, 4.216], [12.429, 3.224, 3.367], [8.678, 13.601, 8.327], [3.415, 9.009, 8.941], [8.749, 1.113, 5.637], [0.305, 2.701, 6.206], [0.169, 10.816, 1.743], [5.296, 5.508, 9.942], [6.736, 1.538, 10.735], [12.838, 11.998, 13.439], [12.761, 12.011, 4.545], [8.037, 4.397, 5.921], [11.08, 10.124, 1.815], [14.367, 0.435, 14.36], [5.426, 4.351, 3.162], [10.816, 6.359, 2.539], [1.345, 10.168, 5.063]], "Se": [[11.374, 11.26, 7.936], [3.147, 13.0, 1.462], [5.35, 0.333, 12.099], [7.391, 4.968, 9.594], [2.59, 12.355, 10.504], [6.176, 12.683, 12.025], [4.059, 7.9, 13.849], [0.678, 9.18, 13.026], [9.06, 11.953, 4.24], [2.144, 8.769, 0.34], [10.875, 8.144, 10.721], [6.747, 1.109, 4.645], [5.038, 10.03, 5.963], [4.301, 10.504, 10.163], [7.327, 8.908, 11.667], [1.255, 4.786, 3.398], [2.864, 3.68, 8.026], [3.696, 2.23, 0.681], [0.407, 12.637, 7.535], [6.139, 6.278, 2.328], [11.407, 4.022, 6.908], [9.245, 1.57, 13.29], [8.373, 2.587, 7.226], [14.454, 0.753, 3.349], [0.053, 5.977, 1.753], [8.864, 3.048, 2.305], [11.953, 0.332, 6.331], [11.632, 4.36, 14.288], [8.475, 4.97, 11.695], [2.463, 7.452, 10.305], [5.439, 1.211, 1.767], [9.499, 11.669, 13.287], [1.546, 0.06, 13.02], [4.281, 2.456, 6.643], [2.483, 5.079, 13.686], [7.427, 12.423, 14.045], [4.258, 7.662, 3.019], [5.543, 9.65, 14.407], [3.331, 0.294, 6.823], [2.487, 12.521, 13.772], [0.714, 3.717, 12.754], [6.152, 12.099, 5.874], [8.403, 8.434, 4.322], [12.22, 14.378, 10.022], [1.861, 6.709, 6.476], [0.721, 11.463, 9.578], [13.81, 8.625, 8.173], [4.0, 3.696, 10.091], [13.137, 8.351, 13.842], [8.718, 0.788, 11.039], [13.045, 8.239, 4.411], [11.056, 13.994, 1.823], [13.756, 1.625, 9.521]], "Te": [[6.289, 13.414, 8.068], [4.621, 3.818, 13.339], [13.736, 5.295, 11.486], [5.193, 9.901, 2.506], [9.773, 7.859, 8.453], [9.802, 11.997, 9.789], [6.615, 7.96, 6.083], [7.214, 8.904, 9.049]]}}, "structure_relaxed_by_dft": {"cubic_cell_side_angstrom": 14.503, "positions_angstrom": {"Ge": [[8.956, 7.265, 11.92], [0.269, 8.417, 5.997], [12.789, 10.383, 0.505], [9.826, 5.732, 0.603], [12.846, 13.26, 7.971], [13.978, 10.288, 3.768], [11.046, 12.011, 3.056], [13.951, 4.19, 4.713], [0.854, 6.915, 8.667], [11.079, 13.261, 14.061], [7.248, 3.426, 4.127], [13.155, 2.221, 7.333], [12.413, 4.959, 1.912]], "S": [[8.025, 4.376, 0.834], [14.386, 4.979, 9.202], [9.525, 10.1, 5.321], [0.674, 1.451, 1.519], [3.127, 14.214, 4.726], [12.784, 5.527, 6.098], [9.375, 7.659, 14.095], [5.449, 13.739, 1.436], [11.382, 0.78, 13.093], [1.247, 13.598, 4.27], [12.469, 3.24, 3.321], [8.706, 13.513, 8.337], [3.443, 8.981, 9.061], [8.762, 1.181, 5.806], [0.444, 2.775, 6.106], [0.144, 10.749, 1.697], [5.13, 5.475, 10.219], [6.807, 1.713, 10.74], [12.821, 11.991, 13.435], [12.754, 12.008, 4.508], [8.089, 4.463, 5.968], [11.002, 10.147, 1.822], [14.435, 0.173, 0.044], [5.418, 4.338, 3.191], [10.745, 6.356, 2.528], [1.328, 10.139, 5.015]], "Se": [[11.508, 11.295, 7.849], [3.405, 12.981, 1.613], [5.31, 0.371, 11.972], [7.207, 5.124, 9.608], [2.408, 12.107, 10.813], [6.276, 12.808, 11.886], [4.016, 8.004, 13.664], [0.508, 9.298, 12.896], [9.059, 12.026, 4.334], [1.993, 8.549, 0.137], [10.832, 8.07, 10.65], [6.803, 1.14, 4.734], [4.946, 9.957, 5.932], [4.276, 10.472, 10.326], [7.224, 8.815, 11.592], [1.238, 4.988, 3.393], [2.857, 3.694, 8.08], [3.674, 2.21, 0.582], [0.59, 12.574, 7.572], [6.053, 6.271, 2.298], [11.489, 3.922, 6.881], [9.384, 1.644, 13.208], [8.29, 2.672, 7.33], [14.447, 0.712, 3.426], [14.501, 6.053, 1.678], [8.883, 3.078, 2.389], [12.145, 0.329, 6.309], [11.592, 4.367, 14.27], [8.518, 4.946, 11.559], [2.401, 7.449, 10.377], [5.405, 1.441, 1.9], [9.459, 11.738, 13.233], [1.576, 14.379, 13.165], [4.31, 2.45, 6.723], [2.538, 5.163, 13.689], [7.404, 12.542, 13.985], [4.128, 7.614, 2.935], [5.302, 9.85, 14.343], [3.307, 0.311, 6.865], [2.745, 12.44, 13.929], [0.839, 3.733, 12.743], [6.074, 12.035, 5.808], [8.382, 8.552, 4.231], [12.448, 14.416, 10.008], [1.864, 6.729, 6.511], [0.755, 11.216, 9.521], [13.755, 8.596, 8.151], [3.883, 3.622, 10.199], [13.036, 8.373, 13.742], [8.733, 0.857, 10.993], [12.999, 8.227, 4.415], [10.967, 14.014, 1.803], [14.058, 1.562, 9.451]], "Te": [[6.334, 13.24, 8.023], [4.665, 3.861, 13.354], [13.756, 5.235, 11.517], [4.915, 9.904, 2.458], [9.699, 7.712, 8.411], [9.932, 11.933, 9.724], [6.622, 8.014, 6.034], [7.206, 8.916, 8.948]]}}, "run_times": ["melt and quench on a learned NEP in LAMMPS, and an anneal on PET-MAD-S 1.6, 6 runs (100 atoms): 1,235 to 1,319 s each on 4 vCPUs (AMD EPYC).", "r²SCAN+rVV10 relaxation in VASP, 6 runs (100 atoms): 481 to 3,545 s each on 16 vCPUs (AMD EPYC, Intel Xeon).", "r²SCAN response to a field in VASP, with no result: 9,535 s on 16 vCPUs (AMD EPYC).", "r²SCAN+rVV10 elastic constants in VASP, 5 runs (100 atoms): 974 to 1,745 s each on 16 vCPUs (AMD EPYC, Intel Xeon).", "HSE06 levels in VASP, 4 runs (100 atoms): 105 to 242 s each on 16 vCPUs (AMD EPYC, Intel Xeon).", "r²SCAN optical spectrum in VASP, 4 runs (100 atoms): 431 to 861 s each on 16 vCPUs (AMD EPYC, Intel Xeon).", "r²SCAN response to a field in VASP, 3 runs (100 atoms): 1,260 to 2,953 s each on 16 vCPUs (AMD EPYC, Intel Xeon).", "r²SCAN+rVV10 force constants in VASP, 3 runs (100 atoms): 581 to 921 s each on 16 vCPUs (AMD EPYC, Intel Xeon).", "r²SCAN+rVV10 elastic constants in VASP, with no result: 1,184 s on 16 vCPUs (AMD EPYC)."]}